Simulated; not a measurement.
{"formula": "La5Ga2", "space_group": "C2/c", "property": "a calculation that gave no result", "of": {"calculation": "the spins' linear response", "settings": {"transition": "Curie", "functional": "r2SCAN"}}, "method": {"name": "the spins' linear response, for the crystal as relaxed in r²SCAN", "program": "dft"}, "caution": "The crystal's structure or ground state is in some doubt; see the notes after the results.", "structure": {"cell": {"a": 16.864, "b": 6.596, "c": 8.441, "beta": 98.1}, "sites": [["La", "4e", 0, 0.1129, 0.25], ["La", "8f", 0.0916, 0.371, 0.9267], ["La", "8f", 0.221, 0.1018, 0.3194], ["Ga", "8f", 0.1051, 0.1884, 0.586]], "relaxed_in": "r²SCAN", "starting_structure": "a calculated one from the Alexandria database"}, "ground_state": {"method": "r²SCAN", "program": "dft", "energy_above_hull_meV_per_atom": 44, "magnetic_order": "ferromagnetic", "kind_of_order_is_decided_in_this_method": false}, "notes_on_the_results": {"notes": ["The calculation in r²SCAN gave no ordering temperature. The response couldn't be completed, as happens where a moment dies on the finer mesh or the state is unstable, so there are no values.", "The remaining notes are on the crystal's structure and ground state.", "Started from a learned potential's guess instead, DFT relaxes the crystal into another form, with space group C2/c and 30.44 Å³ per atom, which is 5 meV per atom lower, and which the energy above the hull doesn't count.", "The magnetic order is undecided, since a rougher run with opposed spins, which are slight within the atomic spheres, ended near or below parallel spins and wasn't followed up. DFT often gives a metal weak moments that the real one lacks, so this one's may not be real.", "In its magnetic order, a distortion strains the crystal by up to 0.2% and shifts atoms by up to 0.02 Å, which is averaged out in the structure that is given."]}, "run_times": {"this_calculation": ["r²SCAN single point (14 atoms, 36 k-points, spin-polarised, light settings): 53 s on 16 vCPUs (Intel Xeon).", "r²SCAN single point with exchange couplings, stopped by an error (14 atoms, 270 k-points, spin-polarised): 14 min on 32 vCPUs (Intel Xeon).", "Together these used 7.5 vCPU-hours."]}}